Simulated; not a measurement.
{"film": "amorphous GeSe", "gas": "H₂O", "bond": "Ge–Ge", "reaction": "Ge–Ge + H₂O → Ge–OH + H–Ge", "method": "Plane-wave PAW DFT in VASP 6.6.1, at Γ, in fixed periodic cells with one molecule and no spin. The learned potential PET-MAD, with D3(BJ), proposed paths from each bond's roomiest sides, chose the bonds that DFT repeats, and chose the optimiser's steps. r²SCAN+rVV10 converged every minimum and saddle on its own forces at 400 eV, and relaxed down both sides of each saddle. Vibrations, and the energies that an outcome or a doubt quotes, are also at those settings. The other energies are single points at those structures, at 600 eV and with harder PAW datasets for most non-metals, in r²SCAN+rVV10, r²SCAN, rev-vdW-DF2 and PBE0-D3(BJ), of which the last three may prefer other structures. The top and the products were also tried as a triplet and with opposed spins, in r²SCAN+rVV10.", "cells": "The film is modelled by 6 periodic cells, with no surface, which were chosen from 10 for a low energy and a wide gap. First a learned NEP potential quenched them from the melt at a median of about 0.5 K/ps under 0.3 GPa, and the learned PET-MAD-S 1.6 annealed those. r²SCAN, in an earlier build of our DFT code, then aged each by keeping whichever of over 100 local disturbances lowered it, and r²SCAN+rVV10 relaxed it to zero stress. This record uses 3 of them, with their atoms relaxed again in VASP.", "atoms_in_a_cell": {"Ge": 52, "Se": 52}, "check_against_measurements": "These reactions missed our check against the literature, which is thin, and covers only H₂O and H₂ at Si–O, Ge–O, Si–Si and Si–N. With zero-point energies, r²SCAN+rVV10's lowest energies of reaction were 0.5 to 1.6 eV under four measured enthalpies, in silica, a sodium silicate and amorphous silicon, with one sign right. That mean error of 1.1 eV, or 530% of their size, misses both our first mark of 35% and the looser 0.3 eV that replaced it. Looking afterwards, we found each measured value between our lowest and typical ones, so these quickly made cells' most strained bonds are probably weaker than those that such measurements see. Only two of three measured orders were right, as H₂ came out harder to free from silicon than from its nitride. Two barriers met their mark of 25% on average, which says little: H₂'s release from silicon was 36% too high, and SiO₂'s typical barrier for H₂O matched a value that a model only extrapolates from the growth of cracks.", "known_errors": "In 14 such reactions of small molecules, all four functionals put the top too low against CCSD(T), by 0.16 to 0.23 eV on average (12 to 18%). So their agreement doesn't bound the error, and a rate may be 10³ to 10⁴ times too high at 25 °C, though tunnelling would raise the true one. Their energies of reaction were 0.03 to 0.05 eV off (4 to 8%). At 26 bonds in films, none of them a sulphide or selenide, our second DFT code agreed in r²SCAN+rVV10 to about 0.01 eV (1 to 2%). So did a 2×2×2 mesh, but for In₂O₃ and silicon's Si–Si, where it was 0.05 to 0.08 eV higher (3 to 13%). The search can miss the molecule's lowest pose near a bond, which leaves a barrier too low. The rest is by the learned potential. In a cell twice as wide, tops moved by 0.05 eV on average (3%) and products by 0.08 eV (13%), mostly down. The choice of random bonds leaves a typical value unsure by about 0.2 eV (11% of a top, and 27% of an energy of reaction), and a lowest value depends on these cells' few most strained bonds. In eight cases of silicon's compounds with no metal, a search with twice the effort moved no lowest or median top or energy of reaction by over 0.07 eV (7% of their mean size).", "definitions": "The molecule H–Y splits across one of the film's bonds M–X, to give M–Y and X–H. Here M is Ge, X is Ge, and Y is the molecule's O. Energies over the free gas include the strain of making room in a cell of fixed volume, which a surface would spare, and which can outweigh the bonds' own energies in a dense film or for a large molecule. The molecule reacts alone, inside the film. A second molecule, a surface, a charge or a radical can lower the barrier greatly. Other reactions, as where H goes to an atom that isn't bonded to M, weren't searched, and may be easier or end lower. These products too may lie lower once they have moved further apart. The top is the path's highest saddle, and the barrier counts from the lowest minimum found before it, which is usually the intact molecule near the bond or bound to M. Its way through the film to that minimum isn't included, and may be the slower step. The potential also proposed other forms of the molecule and of the products near the path's two ends, and the ways between those and the path weren't followed. The energy of reaction is that of the products' lowest form found. Where the film relaxed lower once the gas was taken away, energies count from that. Rates are for one bond, by harmonic transition-state theory, with no tunnelling or back reaction. Only the molecule, M, X and X's own H vibrate, none more softly than 60 cm⁻¹. A prefactor goes with the barrier as given, and so holds the zero-point term. The rate at 1 bar is the rate once there times the chance that a molecule is there, in equilibrium with an ideal gas, and free energies have each gas at 1 bar. The film needn't last at these temperatures.", "search": "The cells have 204 such bonds, counting each from both ends. The potential searched 24 at random, and 24 more whose tops or products were their cell's lowest in a quicker look at the rest. At the random ones it found a saddle at 10, products that didn't last at 7, other bonds reacting too or instead at 5 and no path at 2. Those counts aren't DFT's. At each bond with a barrier the potential then tried eight more poses of the intact molecule, and any in which the film had moved far or settled was passed over. DFT relaxed the lowest if it looked likely to add at least 0.08 eV and a tenth to the barrier, beyond any lasting change of the film at the path's start. ", "summary_eV": {"the lowest top over the free gas": {"r²SCAN+rVV10": 0.41, "r²SCAN": 0.61, "rev-vdW-DF2": 0.34, "PBE0-D3(BJ)": 0.45}, "the barrier at the bond with the lowest top": {"r²SCAN+rVV10": 0.94, "r²SCAN": 0.95, "rev-vdW-DF2": 0.86, "PBE0-D3(BJ)": 0.93}, "the lowest energy of reaction": {"r²SCAN+rVV10": -0.02, "r²SCAN": 0.17, "rev-vdW-DF2": 0.2, "PBE0-D3(BJ)": 0.01}, "a typical top over the free gas": {"r²SCAN+rVV10": 1.69, "r²SCAN": 1.89, "rev-vdW-DF2": 1.72, "PBE0-D3(BJ)": 1.86, "note": "It's over 3 bonds. The potential found a path of this reaction's own at only 10 of 24 random bonds. M and X stay bonded at 1 of them. A doubt at one of them: With the gas taken from the path's start, the film relaxes to a form 0.68 eV over its first, so energies over the bare film may be too high by as much, and the barrier off by as much."}, "a typical barrier": {"r²SCAN+rVV10": 2.08, "r²SCAN": 2.08, "rev-vdW-DF2": 2.11, "PBE0-D3(BJ)": 2.18, "note": "It's over 3 bonds. The potential found a path of this reaction's own at only 10 of 24 random bonds. M and X stay bonded at 1 of them. A doubt at one of them: With the gas taken from the path's start, the film relaxes to a form 0.68 eV over its first, so energies over the bare film may be too high by as much, and the barrier off by as much."}, "a typical energy of reaction": {"r²SCAN+rVV10": 0.82, "r²SCAN": 1.02, "rev-vdW-DF2": 0.94, "PBE0-D3(BJ)": 0.93, "note": "It's over 3 bonds. The potential found a path of this reaction's own at only 10 of 24 random bonds. M and X stay bonded at 1 of them. A doubt at one of them: With the gas taken from the path's start, the film relaxes to a form 0.68 eV over its first, so energies over the bare film may be too high by as much, and the barrier off by as much."}}, "methods_agree_on": {"the sign of the lowest energy of reaction": false, "the sign of a typical energy of reaction": true, "the order of the bonds' tops": true, "the order of their energies of reaction": false}, "bonds": [{"cell": 1, "atoms_M_and_X": [36, 39], "chosen_for": "a low top", "outcome": "The path has 2 saddles. The barrier counts from another minimum of the molecule's, which lies 0.23 eV under the path's start.", "over_the_free_gas_and_the_bare_film_eV": {"before the top": {"r²SCAN+rVV10": -0.19, "r²SCAN": 0.01, "rev-vdW-DF2": -0.17, "PBE0-D3(BJ)": -0.16}, "top": {"r²SCAN+rVV10": 0.86, "r²SCAN": 1.06, "rev-vdW-DF2": 0.89, "PBE0-D3(BJ)": 0.88}, "products": {"r²SCAN+rVV10": 0.62, "r²SCAN": 0.79, "rev-vdW-DF2": 0.85, "PBE0-D3(BJ)": 0.75}}, "barrier_eV": {"r²SCAN+rVV10": 1.05, "r²SCAN": 1.05, "rev-vdW-DF2": 1.06, "PBE0-D3(BJ)": 1.03}, "r²SCAN+rVV10": {"zero-point_energies_to_add_eV": {"before the top": 0.06, "top": 0.04, "products": -0.04}, "top's_imaginary_wavenumber_with_the_rest_of_the_film_held_per_cm": 94, "each_step's_start,_saddle_and_end_over_the_path's_start,_at_the_search's_settings,_eV": [[0.0, 0.81, 0.35], [0.35, 0.57, 0.56]], "bare_film": {"M's_neighbours_Å": "Se 2.46, Se 2.58, Ge 2.65, Ge 2.82", "X's_neighbours_Å": "Se 2.45, Ge 2.47, Se 2.47, Ge 2.65", "angles_at_X_from_M_degrees": [99, 108, 140], "distances_Å": {"M–X": 2.65}, "Bader_charges": {"M": 0.5, "X": 0.47}, "gap_at_Γ_eV": {"r²SCAN+rVV10": 1.0, "PBE0-D3(BJ)": 1.99}}, "before the top": {"distances_Å": {"M–X": 2.6, "M–Y": 3.26, "Y–H": 0.98, "X–H": 3.35}, "Bader_charges": {"M": 0.5, "X": 0.56, "Y": -1.28, "H": 0.6}, "Y's_neighbours_Å": "H 0.98, H 0.99", "gap_at_Γ_eV": {"r²SCAN+rVV10": 0.97, "PBE0-D3(BJ)": 1.95}}, "top": {"distances_Å": {"M–X": 3.39, "M–Y": 2.27, "Y–H": 0.99, "X–H": 2.04}, "Bader_charges": {"M": 0.76, "X": 0.38, "Y": -1.27, "H": 0.56}, "gap_at_Γ_eV": {"r²SCAN+rVV10": 0.94, "PBE0-D3(BJ)": 1.94}}, "products": {"distances_Å": {"M–X": 4.27, "M–Y": 1.83, "Y–H": 1.61, "X–H": 1.55}, "Bader_charges": {"M": 0.95, "X": 0.73, "Y": -1.27, "H": -0.06}, "Y's_neighbours_Å": "H 0.98, Ge 1.83", "gap_at_Γ_eV": {"r²SCAN+rVV10": 1.09, "PBE0-D3(BJ)": 2.1}}, "atoms_about_M_at_the_top_Å": "Ge(M) 0.00 0.00 0.00; O(Y) 0.81 -1.50 -1.51; Se -0.79 2.19 -0.70; Se -2.14 -1.33 -0.52; H(H) 1.52 -0.91 -1.88; H 1.26 -2.18 -0.93; Ge 1.69 0.85 2.20; Ge(X) 2.27 0.93 -2.33; Ge -1.05 -3.61 -1.01; Se 1.11 -4.08 -0.07; Ge 1.15 2.71 -3.59; Se 4.01 2.23 -1.28; Se 3.21 -0.28 -4.34", "rates": {"25 °C": {"log10_prefactor_per_s": 12.9, "log10_rate_once_there_per_s": -4.8, "log10_rate_at_1_bar_per_s": -10.0, "its_range_over_the_methods": [-13.4, -10.0], "free_energy_of_reaction_eV": 1.01}, "400 °C": {"log10_prefactor_per_s": 12.7, "log10_rate_once_there_per_s": 4.8, "log10_rate_at_1_bar_per_s": -1.7, "its_range_over_the_methods": [-3.2, -1.7], "free_energy_of_reaction_eV": 1.6}, "900 °C": {"log10_prefactor_per_s": 12.6, "log10_rate_once_there_per_s": 8.0, "log10_rate_at_1_bar_per_s": 1.3, "its_range_over_the_methods": [0.4, 1.3], "free_energy_of_reaction_eV": 2.32}}}}, {"cell": 2, "atoms_M_and_X": [15, 20], "chosen_for": "being typical", "outcome": "The path has one saddle. The barrier counts from another minimum of the molecule's, which lies 0.52 eV under the path's start. The molecule rests on another atom than M, and the barrier includes its move from there, where it may split more easily. M and X stay bonded in the products.", "over_the_free_gas_and_the_bare_film_eV": {"before the top": {"r²SCAN+rVV10": -0.11, "r²SCAN": 0.1, "rev-vdW-DF2": -0.14, "PBE0-D3(BJ)": 0.04}, "top": {"r²SCAN+rVV10": 1.6, "r²SCAN": 1.8, "rev-vdW-DF2": 1.63, "PBE0-D3(BJ)": 1.85}, "products": {"r²SCAN+rVV10": 0.54, "r²SCAN": 0.72, "rev-vdW-DF2": 0.71, "PBE0-D3(BJ)": 0.67}}, "barrier_eV": {"r²SCAN+rVV10": 1.71, "r²SCAN": 1.7, "rev-vdW-DF2": 1.77, "PBE0-D3(BJ)": 1.81}, "r²SCAN+rVV10": {"zero-point_energies_to_add_eV": {"before the top": 0.06, "top": -0.07, "products": -0.02}, "top's_imaginary_wavenumber_with_the_rest_of_the_film_held_per_cm": 1149, "bare_film": {"M's_neighbours_Å": "Se 2.47, Ge 2.51, Ge 2.56", "X's_neighbours_Å": "Se 2.37, Ge 2.51, Ge 2.56, Ge 2.57", "angles_at_X_from_M_degrees": [98, 128, 132], "distances_Å": {"M–X": 2.56}, "Bader_charges": {"M": 0.38, "X": 0.3}, "gap_at_Γ_eV": {"r²SCAN+rVV10": 0.9, "PBE0-D3(BJ)": 1.92}}, "before the top": {"distances_Å": {"M–X": 2.56, "M–Y": 3.89, "Y–H": 1.0, "X–H": 4.17}, "Bader_charges": {"M": 0.36, "X": 0.3, "Y": -1.3, "H": 0.62}, "Y's_neighbours_Å": "H 0.99, H 1.00, Ge 2.09", "other_bonds_changed": {"made": {"Ge–O(Y)": 1}}, "gap_at_Γ_eV": {"r²SCAN+rVV10": 0.79, "PBE0-D3(BJ)": 1.77}}, "top": {"distances_Å": {"M–X": 2.44, "M–Y": 1.93, "Y–H": 1.45, "X–H": 1.73}, "Bader_charges": {"M": 0.7, "X": 0.36, "Y": -1.19, "H": 0.14}, "gap_at_Γ_eV": {"r²SCAN+rVV10": 0.76, "PBE0-D3(BJ)": 1.77}}, "products": {"distances_Å": {"M–X": 2.42, "M–Y": 1.8, "Y–H": 3.16, "X–H": 1.58}, "Bader_charges": {"M": 0.86, "X": 0.56, "Y": -1.26, "H": -0.31}, "Y's_neighbours_Å": "H 0.98, Ge 1.80", "gap_at_Γ_eV": {"r²SCAN+rVV10": 0.78, "PBE0-D3(BJ)": 1.8}}, "atoms_about_M_at_the_top_Å": "Ge(M) 0.00 0.00 0.00; O(Y) 1.21 -1.51 -0.03; H(H) 2.24 -0.51 0.21; Se -1.99 -0.72 1.03; Ge(X) 2.02 1.09 0.82; Ge -0.28 -0.01 -2.42; H 1.16 -1.99 0.82; Ge 2.27 0.56 3.21; Se 1.96 3.44 0.69; Ge 4.18 1.39 -0.90; Se 3.76 -2.73 -0.94", "rates": {"25 °C": {"log10_prefactor_per_s": 14.9, "log10_rate_once_there_per_s": -13.9, "log10_rate_at_1_bar_per_s": -20.6, "its_range_over_the_methods": [-24.9, -20.6], "free_energy_of_reaction_eV": 0.96}, "400 °C": {"log10_prefactor_per_s": 13.8, "log10_rate_once_there_per_s": 1.0, "log10_rate_at_1_bar_per_s": -6.4, "its_range_over_the_methods": [-8.3, -6.4], "free_energy_of_reaction_eV": 1.55}, "900 °C": {"log10_prefactor_per_s": 13.5, "log10_rate_once_there_per_s": 6.1, "log10_rate_at_1_bar_per_s": -1.3, "its_range_over_the_methods": [-2.4, -1.3], "free_energy_of_reaction_eV": 2.29}}}, "doubts": ["Some of these results are doubtful; see the notes after them."], "notes_on_the_results": {"doubts": ["With the gas taken from the path's start, the film relaxes to a form 0.68 eV over its first, so energies over the bare film may be too high by as much, and the barrier off by as much."]}}, {"cell": 2, "atoms_M_and_X": [52, 28], "chosen_for": "being typical", "no_result": "r²SCAN+rVV10 gave no result here. The products fell back."}, {"cell": 3, "atoms_M_and_X": [3, 50], "chosen_for": "a low top and low products", "outcome": "r²SCAN+rVV10's search for the path failed here. The search hadn't ended after 52 DFT calculations. A separate relaxation, from the potential's products, did converge, and only those products are given.", "over_the_free_gas_and_the_bare_film_eV": {"products": {"r²SCAN+rVV10": -0.02, "r²SCAN": 0.17, "rev-vdW-DF2": 0.2, "PBE0-D3(BJ)": 0.01}}, "r²SCAN+rVV10": {"zero-point_energies_to_add_eV": {"products": -0.01}, "bare_film": {"M's_neighbours_Å": "Se 2.37, Se 2.41, Se 2.43, Ge 2.50", "X's_neighbours_Å": "Ge 2.50, Ge 2.50, Ge 2.52, Ge 2.52", "angles_at_X_from_M_degrees": [82, 107, 112], "distances_Å": {"M–X": 2.5}, "Bader_charges": {"M": 0.71, "X": 0.08}, "gap_at_Γ_eV": {"r²SCAN+rVV10": 0.94, "PBE0-D3(BJ)": 1.97}}, "products": {"distances_Å": {"M–X": 3.68, "M–Y": 1.78, "Y–H": 4.46, "X–H": 1.55}, "Bader_charges": {"M": 1.35, "X": 0.36, "Y": -1.25, "H": -0.29}, "Y's_neighbours_Å": "H 0.98, Ge 1.78", "gap_at_Γ_eV": {"r²SCAN+rVV10": 1.07, "PBE0-D3(BJ)": 2.13}}, "atoms_about_M_in_the_products_Å": "Ge(M) 0.00 0.00 0.00; O(Y) 0.86 1.42 0.65; Se 1.25 -0.44 -1.93; H 0.45 1.83 1.43; Se 0.03 -1.81 1.52; Se -2.28 0.55 -0.40; Ge 2.45 -2.05 1.73; Ge(X) 3.43 0.16 1.34; Ge 4.23 0.88 -0.86; Ge 2.66 1.12 3.49; H(H) 4.84 -0.19 1.87; Se 7.15 1.18 2.02", "rates": {"25 °C": {"free_energy_of_reaction_eV": 0.41}, "400 °C": {"free_energy_of_reaction_eV": 1.01}, "900 °C": {"free_energy_of_reaction_eV": 1.75}}}}, {"cell": 3, "atoms_M_and_X": [10, 37], "chosen_for": "a low top and low products", "outcome": "The path has 2 saddles. The barrier counts from another minimum of the molecule's, which lies 0.50 eV under the path's start. That minimum was found close by in another search, which may not be among these runs. The products' lowest form is 0.07 eV under the path's own end.", "over_the_free_gas_and_the_bare_film_eV": {"before the top": {"r²SCAN+rVV10": -0.53, "r²SCAN": -0.34, "rev-vdW-DF2": -0.52, "PBE0-D3(BJ)": -0.48}, "top": {"r²SCAN+rVV10": 0.41, "r²SCAN": 0.61, "rev-vdW-DF2": 0.34, "PBE0-D3(BJ)": 0.45}, "products": {"r²SCAN+rVV10": 0.12, "r²SCAN": 0.3, "rev-vdW-DF2": 0.14, "PBE0-D3(BJ)": 0.24}}, "barrier_eV": {"r²SCAN+rVV10": 0.94, "r²SCAN": 0.95, "rev-vdW-DF2": 0.86, "PBE0-D3(BJ)": 0.93}, "r²SCAN+rVV10": {"zero-point_energies_to_add_eV": {"before the top": 0.07, "top": 0.04, "products": -0.02}, "top's_imaginary_wavenumber_with_the_rest_of_the_film_held_per_cm": 67, "each_step's_start,_saddle_and_end_over_the_path's_start,_at_the_search's_settings,_eV": [[0.0, 0.43, 0.09], [0.09, 0.34, 0.21]], "bare_film": {"M's_neighbours_Å": "Se 2.46, Se 2.54, Ge 2.59", "X's_neighbours_Å": "Se 2.37, Se 2.43, Se 2.45, Ge 2.59", "angles_at_X_from_M_degrees": [107, 116, 122], "distances_Å": {"M–X": 2.59}, "Bader_charges": {"M": 0.52, "X": 0.66}, "gap_at_Γ_eV": {"r²SCAN+rVV10": 0.94, "PBE0-D3(BJ)": 1.97}}, "before the top": {"distances_Å": {"M–X": 2.59, "M–Y": 3.12, "Y–H": 0.98, "X–H": 6.05}, "Bader_charges": {"M": 0.57, "X": 0.65, "Y": -1.27, "H": 0.61}, "Y's_neighbours_Å": "H 0.97, H 0.98", "gap_at_Γ_eV": {"r²SCAN+rVV10": 0.91, "PBE0-D3(BJ)": 1.93}}, "top": {"distances_Å": {"M–X": 3.54, "M–Y": 2.2, "Y–H": 0.99, "X–H": 3.28}, "Bader_charges": {"M": 0.85, "X": 0.64, "Y": -1.31, "H": 0.63}, "gap_at_Γ_eV": {"r²SCAN+rVV10": 0.92, "PBE0-D3(BJ)": 1.94}}, "products": {"distances_Å": {"M–X": 4.99, "M–Y": 1.83, "Y–H": 3.43, "X–H": 1.53}, "Bader_charges": {"M": 0.98, "X": 1.07, "Y": -1.25, "H": -0.25}, "Y's_neighbours_Å": "H 0.98, Ge 1.83", "gap_at_Γ_eV": {"r²SCAN+rVV10": 0.94, "PBE0-D3(BJ)": 1.95}}, "atoms_about_M_at_the_top_Å": "Ge(M) 0.00 0.00 0.00; O(Y) -1.76 -0.84 -1.01; Se -0.74 2.07 -1.06; Se 0.86 0.94 2.29; H -1.93 -1.80 -0.94; H(H) -2.62 -0.39 -1.23; Ge(X) -2.93 0.90 1.76; Se -2.24 3.21 2.50; Se -4.34 0.65 -2.27; Se -5.10 1.55 0.86; Se -3.42 0.40 4.19", "rates": {"25 °C": {"log10_prefactor_per_s": 12.8, "log10_rate_once_there_per_s": -3.1, "log10_rate_at_1_bar_per_s": -3.1, "its_range_over_the_methods": [-5.6, -1.7], "free_energy_of_reaction_eV": 0.51}, "400 °C": {"log10_prefactor_per_s": 12.6, "log10_rate_once_there_per_s": 5.6, "log10_rate_at_1_bar_per_s": 2.1, "its_range_over_the_methods": [0.5, 2.6], "free_energy_of_reaction_eV": 1.07}, "900 °C": {"log10_prefactor_per_s": 12.6, "log10_rate_once_there_per_s": 8.5, "log10_rate_at_1_bar_per_s": 3.7, "its_range_over_the_methods": [2.8, 4.0], "free_energy_of_reaction_eV": 1.75}}}}, {"cell": 3, "atoms_M_and_X": [15, 9], "chosen_for": "being typical", "outcome": "The path has one saddle. The barrier counts from another minimum of the molecule's, which lies 0.10 eV under the path's start.", "over_the_free_gas_and_the_bare_film_eV": {"before the top": {"r²SCAN+rVV10": -0.54, "r²SCAN": -0.33, "rev-vdW-DF2": -0.51, "PBE0-D3(BJ)": -0.53}, "top": {"r²SCAN+rVV10": 1.57, "r²SCAN": 1.78, "rev-vdW-DF2": 1.64, "PBE0-D3(BJ)": 1.69}, "products": {"r²SCAN+rVV10": 0.67, "r²SCAN": 0.87, "rev-vdW-DF2": 0.8, "PBE0-D3(BJ)": 0.73}}, "barrier_eV": {"r²SCAN+rVV10": 2.11, "r²SCAN": 2.11, "rev-vdW-DF2": 2.16, "PBE0-D3(BJ)": 2.22}, "r²SCAN+rVV10": {"zero-point_energies_to_add_eV": {"before the top": 0.07, "top": -0.07, "products": 0.0}, "top's_imaginary_wavenumber_with_the_rest_of_the_film_held_per_cm": 910, "bare_film": {"M's_neighbours_Å": "Se 2.41, Se 2.41, Ge 2.50, Ge 2.51", "X's_neighbours_Å": "Se 2.39, Se 2.43, Ge 2.50, Ge 2.52", "angles_at_X_from_M_degrees": [92, 99, 144], "distances_Å": {"M–X": 2.5}, "Bader_charges": {"M": 0.54, "X": 0.5}, "gap_at_Γ_eV": {"r²SCAN+rVV10": 0.94, "PBE0-D3(BJ)": 1.97}}, "before the top": {"distances_Å": {"M–X": 2.5, "M–Y": 4.61, "Y–H": 0.98, "X–H": 4.14}, "Bader_charges": {"M": 0.53, "X": 0.52, "Y": -1.25, "H": 0.6}, "Y's_neighbours_Å": "H 0.97, H 0.98", "gap_at_Γ_eV": {"r²SCAN+rVV10": 0.92, "PBE0-D3(BJ)": 1.94}}, "top": {"distances_Å": {"M–X": 3.6, "M–Y": 1.87, "Y–H": 1.35, "X–H": 1.65}, "Bader_charges": {"M": 0.99, "X": 0.57, "Y": -1.21, "H": 0.15}, "gap_at_Γ_eV": {"r²SCAN+rVV10": 1.0, "PBE0-D3(BJ)": 2.05}}, "products": {"distances_Å": {"M–X": 3.27, "M–Y": 1.84, "Y–H": 2.33, "X–H": 1.55}, "Bader_charges": {"M": 1.03, "X": 0.92, "Y": -1.27, "H": -0.3}, "Y's_neighbours_Å": "H 0.97, Ge 1.84", "gap_at_Γ_eV": {"r²SCAN+rVV10": 0.98, "PBE0-D3(BJ)": 2.02}}, "atoms_about_M_at_the_top_Å": "Ge(M) 0.00 0.00 0.00; O(Y) -1.79 -0.10 0.53; Se 0.55 0.96 2.07; H(H) -2.17 -0.66 -0.63; Se -0.20 1.54 -1.88; H -2.27 0.74 0.70; Ge 1.24 -2.12 -0.56; Ge(X) -2.62 -2.13 -1.23; Se -2.04 -3.16 0.86; Ge -2.04 0.47 -3.40; Se -2.12 -3.51 -3.11; Ge -5.06 -2.12 -1.39", "rates": {"25 °C": {"log10_prefactor_per_s": 14.4, "log10_rate_once_there_per_s": -21.3, "log10_rate_at_1_bar_per_s": -21.4, "its_range_over_the_methods": [-23.7, -21.4], "free_energy_of_reaction_eV": 1.1}, "400 °C": {"log10_prefactor_per_s": 13.0, "log10_rate_once_there_per_s": -2.8, "log10_rate_at_1_bar_per_s": -6.3, "its_range_over_the_methods": [-7.8, -6.3], "free_energy_of_reaction_eV": 1.7}, "900 °C": {"log10_prefactor_per_s": 12.5, "log10_rate_once_there_per_s": 3.5, "log10_rate_at_1_bar_per_s": -1.3, "its_range_over_the_methods": [-2.1, -1.3], "free_energy_of_reaction_eV": 2.44}}}}, {"cell": 3, "atoms_M_and_X": [20, 42], "chosen_for": "being typical", "outcome": "The path has one saddle. The barrier counts from another minimum of the molecule's, which lies 0.44 eV under the path's start. The products' lowest form is 0.06 eV under the path's own end.", "over_the_free_gas_and_the_bare_film_eV": {"before the top": {"r²SCAN+rVV10": -0.53, "r²SCAN": -0.34, "rev-vdW-DF2": -0.52, "PBE0-D3(BJ)": -0.48}, "top": {"r²SCAN+rVV10": 1.89, "r²SCAN": 2.08, "rev-vdW-DF2": 1.89, "PBE0-D3(BJ)": 2.03}, "products": {"r²SCAN+rVV10": 1.25, "r²SCAN": 1.45, "rev-vdW-DF2": 1.3, "PBE0-D3(BJ)": 1.38}}, "barrier_eV": {"r²SCAN+rVV10": 2.42, "r²SCAN": 2.42, "rev-vdW-DF2": 2.41, "PBE0-D3(BJ)": 2.51}, "r²SCAN+rVV10": {"zero-point_energies_to_add_eV": {"before the top": 0.07, "top": -0.06, "products": -0.01}, "top's_imaginary_wavenumber_with_the_rest_of_the_film_held_per_cm": 835, "bare_film": {"M's_neighbours_Å": "Se 2.34, Se 2.46, Ge 2.47, Ge 2.51", "X's_neighbours_Å": "Se 2.39, Se 2.41, Ge 2.47, Ge 2.52", "angles_at_X_from_M_degrees": [91, 102, 151], "distances_Å": {"M–X": 2.47}, "Bader_charges": {"M": 0.53, "X": 0.52}, "gap_at_Γ_eV": {"r²SCAN+rVV10": 0.94, "PBE0-D3(BJ)": 1.97}}, "before the top": {"distances_Å": {"M–X": 2.47, "M–Y": 5.9, "Y–H": 0.98, "X–H": 6.48}, "Bader_charges": {"M": 0.53, "X": 0.52, "Y": -1.27, "H": 0.61}, "Y's_neighbours_Å": "H 0.97, H 0.98", "gap_at_Γ_eV": {"r²SCAN+rVV10": 0.91, "PBE0-D3(BJ)": 1.93}}, "top": {"distances_Å": {"M–X": 3.52, "M–Y": 1.91, "Y–H": 1.31, "X–H": 1.66}, "Bader_charges": {"M": 0.93, "X": 0.56, "Y": -1.2, "H": 0.2}, "gap_at_Γ_eV": {"r²SCAN+rVV10": 0.86, "PBE0-D3(BJ)": 1.88}}, "products": {"distances_Å": {"M–X": 3.46, "M–Y": 1.82, "Y–H": 2.4, "X–H": 1.53}, "Bader_charges": {"M": 1.01, "X": 0.87, "Y": -1.24, "H": -0.24}, "Y's_neighbours_Å": "H 0.97, Ge 1.82", "gap_at_Γ_eV": {"r²SCAN+rVV10": 0.91, "PBE0-D3(BJ)": 1.95}}, "atoms_about_M_at_the_top_Å": "Ge(M) 0.00 0.00 0.00; O(Y) 1.82 -0.36 -0.46; Se -0.51 -2.10 -0.98; H 1.82 -1.23 -0.91; H(H) 2.31 -0.43 0.75; Se -0.88 -0.13 2.35; Ge -0.36 2.50 -0.24; Ge(X) 2.82 0.46 2.06; Se 2.76 2.35 0.56; Se 1.80 -2.78 2.10; Se 2.00 0.94 4.22; Ge 5.14 0.02 2.61", "rates": {"25 °C": {"log10_prefactor_per_s": 14.5, "log10_rate_once_there_per_s": -26.5, "log10_rate_at_1_bar_per_s": -26.5, "its_range_over_the_methods": [-28.8, -26.4], "free_energy_of_reaction_eV": 1.68}, "400 °C": {"log10_prefactor_per_s": 13.1, "log10_rate_once_there_per_s": -5.0, "log10_rate_at_1_bar_per_s": -8.5, "its_range_over_the_methods": [-10.0, -8.5], "free_energy_of_reaction_eV": 2.26}, "900 °C": {"log10_prefactor_per_s": 12.7, "log10_rate_once_there_per_s": 2.3, "log10_rate_at_1_bar_per_s": -2.5, "its_range_over_the_methods": [-3.3, -2.5], "free_energy_of_reaction_eV": 2.99}}}}], "run_times": ["r²SCAN+rVV10 relaxation of the film alone, in VASP, 3 runs (104 atoms): 705 to 1,803 s each on 16 vCPUs (AMD EPYC, Intel Xeon).", "a search for the reaction's paths with the learned potential PET-MAD and D3(BJ), 3 runs (107 atoms): 6,101 to 6,852 s each on 8 vCPUs (AMD EPYC, Intel Xeon).", "r²SCAN+rVV10 search for the saddle and its two sides, in VASP, with the learned potential PET-MAD choosing the steps, 7 runs (107 atoms): 7,236 to 29,247 s each on 16 vCPUs (AMD EPYC, Intel Xeon).", "r²SCAN+rVV10 relaxation of the products, in VASP, with the learned potential PET-MAD choosing the steps, 7 runs (107 atoms): 946 to 5,341 s each on 16 vCPUs (AMD EPYC, Intel Xeon).", "r²SCAN+rVV10 relaxation of the film once the gas is taken out, in VASP, with the learned potential PET-MAD choosing the steps, 7 runs (104 atoms): 807 to 2,303 s each on 16 vCPUs (AMD EPYC, Intel Xeon).", "a search for the molecule's other poses with the learned potential PET-MAD and D3(BJ), 5 runs (107 atoms): 73 to 142 s each on 4 vCPUs (AMD EPYC, Intel Xeon).", "single points in r²SCAN+rVV10, then rev-vdW-DF2, then r²SCAN, then PBE0-D3(BJ), in VASP, 19 runs (3 to 107 atoms): 158 to 14,568 s each on 16 vCPUs (AMD EPYC, Intel Xeon).", "r²SCAN+rVV10 vibrations of the reacting atoms, by finite differences, in VASP, 22 runs (104 to 107 atoms): 2,352 to 11,689 s each on 16 vCPUs (AMD EPYC, Intel Xeon).", "r²SCAN+rVV10 single points with no spin, opposed spins and as a triplet, in VASP, 11 runs (107 atoms): 1,423 to 2,760 s each on 16 vCPUs (AMD EPYC, Intel Xeon).", "r²SCAN+rVV10 relaxation of the intact molecule, in VASP, with the learned potential PET-MAD choosing the steps (107 atoms): 651 s on 16 vCPUs (AMD EPYC).", "r²SCAN+rVV10 relaxation and vibrations of the free gas, in VASP (3 atoms): 507 s on 16 vCPUs (Intel Xeon)."]}